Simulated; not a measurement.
{"formula": "RbPbF3", "space_group": "Pm-3m", "property": "Seebeck coefficient against doping and temperature", "of": {"carriers": "electrons"}, "method": {"name": "Boltzmann equation at a constant relaxation time, on HSE06's bands with spin–orbit coupling, as our own script fitted them to its levels and r²SCAN's", "program": "The DFT code and BoltzTraP2 26.3.1", "known_error": "In our only tests with gaps over 1 eV in r²SCAN, on three oxides and TiCoSb, whose gaps reach 2.2 eV, it fell short of all 14 measured coefficients, typically by a third."}, "notes": ["BoltzTraP2 interpolated the bands from 45 k-points that symmetry leaves distinct, and misses further points near the edges by about 1 meV.", "Each mass is that of one parabolic band with as many electrons and the same conductivity or Seebeck coefficient.", "While one sign of carrier conducts, the coefficient depends on how the relaxation time changes with energy, and not on its length. The second set of values has scattering in proportion to the density of states, which in doped crystals missed measurements by more, nearly always falling short, and sometimes had the wrong sign.", "The highest power factor is sought among the dopings of 10¹⁷ to 10²¹ per cm³ that give the coefficient the carriers' own sign, and leave the Fermi level within 0.5 eV of the gap.", "Doping only moves the Fermi level in the static crystal's bands, which is crude at 10²¹ per cm³. Phonon drag and polarons are left out, and whether the crystal can be so doped or so heated isn't calculated.", "The remaining notes are on the crystal's structure and ground state.", "A real form can lie above another if it is made at high pressure or temperature. DFT can also misrank two forms, as r²SCAN puts rutile above anatase, and hcp Co above bcc.", "Without spin–orbit coupling, the gap in r²SCAN of a halide of Tl or Pb is typically about 10% too narrow.", "With spin–orbit coupling a gap in r²SCAN is usually too narrow, so it needn't be nearer the real one than the gap without."], "caution": "Some of these results are doubtful; see the notes after them.", "values": {"net_doping_per_cm3": [1e+18, 1e+19, 1e+20, 1e+21], "seebeck_coefficient_microvolt_per_K": {"300 K": [-381, -193, -61, null], "600 K": [-474, -280, -114, null], "900 K": [-532, -336, -158, null]}, "seebeck_coefficient_with_scattering_by_density_of_states_microvolt_per_K": {"300 K": [-329, -147, -32, null], "600 K": [-418, -225, -68, null], "900 K": [-470, -275, -100, null]}, "conductivity_over_relaxation_time_1e18_per_ohm_m_s": {"300 K": [0.064, 0.63, 5.6, null], "600 K": [0.06, 0.59, 5.4, null], "900 K": [0.056, 0.55, 5.1, null]}, "fermi_level_above_the_conduction_band_bottom_eV": {"300 K": [-0.05, 0.02, 0.17, null], "600 K": [-0.16, -0.03, 0.15, null], "900 K": [-0.29, -0.1, 0.12, null]}, "conductivity_mass_in_electron_masses": {"300 K": [0.44, 0.44, 0.5, null], "600 K": [0.47, 0.48, 0.52, null], "900 K": [0.51, 0.51, 0.55, null]}, "seebeck_mass_in_electron_masses": {"300 K": [0.42, 0.42, 0.44, null], "600 K": [0.43, 0.43, 0.45, null], "900 K": [0.45, 0.45, 0.47, null]}, "highest_power_factor_over_relaxation_time_1e10_W_per_m_K2_s": {"300 K": 2.6, "600 K": 7.1, "900 K": 13}, "doping_at_that_power_factor_per_cm3": {"300 K": 2e+19, "600 K": 7e+19, "900 K": 2e+20}, "seebeck_coefficient_at_that_power_factor_microvolt_per_K": {"300 K": -136, "600 K": -134, "900 K": -131}, "gap_of_these_bands_eV": 2.75}, "structure": {"cell": {"a": 4.797}, "sites": [["Rb", "1a", 0, 0, 0], ["Pb", "1b", 0.5, 0.5, 0.5], ["F", "3c", 0, 0.5, 0.5]], "relaxed_in": "r²SCAN", "starting_structure": "a calculated one from the Materials Project"}, "ground_state": {"method": "r²SCAN", "program": "dft", "energy_above_hull_meV_per_atom": 68, "magnetic_order": "none"}, "notes_on_the_results": {"notes": ["The bands are r²SCAN's, corrected by a fit to HSE06's own levels at 28 k-points. Near the edges the fit misses a point that is left out of it by about 1 meV, on average.", "The bands have a gap of 2.75 eV, against a gap of 2.14 eV in r²SCAN with spin–orbit coupling.", "Within 0.3 eV of their bottom, the conduction bands have minima at R (one valley). Valleys with a barrier of under 15 meV between them count as one.", "A null Seebeck coefficient at one doping is where the Fermi level would lie over 0.5 eV beyond the gap, which wasn't calculated.", "The remaining notes are on the crystal's structure and ground state.", "The crystal lies 68 meV per atom above another structure of this formula, one built by analogy with a form of CsSnF₃, in space group Pnma."]}, "run_times": {"this_property": ["r²SCAN+SOC single point with band energies, 4 runs (5 atoms, 5×5×5 k-mesh): from 5 s (bands at 8 k-points) to 9 s (bands at 29 k-points) on 4 vCPUs (AMD EPYC), summing to 30 s.", "Gaussian-process model of a hybrid's correction to the bands, 2 runs: 1 s each on 4 vCPUs (AMD EPYC).", "HSE06+SOC single point with band energies (5 atoms, 54 k-points, bands at 20 k-points, light settings): 23 s on 16 vCPUs (AMD EPYC).", "BoltzTraP2, band interpolation and Boltzmann transport (5 atoms, 2 bands, 45 irreducible k-points): 4 s on 4 vCPUs (AMD EPYC).", "BoltzTraP2, band interpolation and search for valleys (5 atoms, 2 bands, 45 irreducible k-points): 3 s on 4 vCPUs (AMD EPYC).", "Together these used 8.7 vCPU-minutes."]}}